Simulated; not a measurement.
{"formula": "RhPt2Zn", "space_group": "Cmmm", "property": "orbital make-up of the electronic states", "method": {"name": "r²SCAN, with Löwdin's projections of the states", "program": "our DFT code", "known_error": "In our tests on 61 crystals, our DFT code and VASP agreed within 0.05 eV on a centre and 1 point on a share nine times in ten, but another choice of orbitals often changes a share by 10 to 60% of itself, and typically moves a centre by 0.1 eV, or by 0.3 for an early metal's d and 0.7 for a metal's p."}, "notes": ["Our DFT code projects the states on free atoms' orbitals, made orthogonal by Löwdin's method, and our own script averages over energy, so counts and shares are approximate.", "A shell's centre is the mean energy of the middle 80% of its filled states, over all its element's atoms, and its marks are the means around their 10% and 90% points. Its count includes its share of the bonds, so a formally empty shell has one too.", "In our tests against measurement (in arXiv:1505.05245 and arXiv:2007.11150), r²SCAN put the d states of Zn and Cd 1.6 to 3.2 eV too high.", "Energies are from the Fermi level, and states are counted down to −12 eV, or −17 for Zn 3d. A shell may have gaps between its marks, so its centre is a mean and needn't be a level. Weight in a distant band can pull a mark far out, and the centre too.", "Densities of states are of both spins, and are converged to about 5%, except beside narrow peaks and in dips. Those at the Fermi level are averaged over about 0.1 eV, so beside a steep edge they take in its tail.", "The rest of the states lies in shells that aren't named, such as most elements' outer s, or in no orbital, as between the atoms. Most metals' empty p shells aren't projected on, so their neighbours' counts and shares take in part of that weight.", "These states are calculated without spin–orbit coupling, which would split Pt 5d."], "structure": {"cell": {"a": 5.514, "b": 7.584, "c": 2.747}, "sites": [["Rh", "2a", 0, 0, 0], ["Pt", "4f", 0.25, 0.25, 0.5], ["Zn", "2b", 0.5, 0, 0]], "relaxed_in": "r²SCAN", "starting_structure": "a calculated one from the Alexandria database"}, "values": {"filled_shells": {"Rh 4d": {"electrons_per_atom": 8.3, "centre_eV": -2.66, "lower_mark_eV": -5.6, "upper_mark_eV": -0.6}, "Pt 5d": {"electrons_per_atom": 9.0, "centre_eV": -3.58, "lower_mark_eV": -6.0, "upper_mark_eV": -1.2}, "Zn 3d": {"electrons_per_atom": 10.0, "centre_eV": -7.35, "lower_mark_eV": -7.7, "upper_mark_eV": -6.2}}, "states_at_the_fermi_level_per_eV_per_atom": 0.73, "mean_states_per_eV_per_atom_in_ranges_from_the_fermi_level": {"−1.5 to 0 eV": 0.96, "−0.3 to 0 eV": 0.72, "0 to 0.3 eV": 0.72, "0 to 1.5 eV": 0.5}, "shares_at_the_fermi_level_percent": {"Rh 4d": 43, "Pt 5d": 42, "the rest": 14}, "states_at_the_fermi_level_per_eV_per_atom_of_its_element": {"Rh 4d": 1.25, "Pt 5d": 0.61, "Zn 3d": 0.011}}, "ground_state": {"method": "r²SCAN", "program": "our DFT code", "energy_above_hull_meV_per_atom": 0, "magnetic_order": "none"}, "notes_on_the_results": {"notes": ["Within 1.5 eV of the Fermi level the density of states, per eV and atom and averaged over about 0.1 eV, is highest (1.35) at the lower end of that range. Within 1.5 eV of the Fermi level it is lowest (0.28) at the upper end of that range."]}, "run_times": {"this_property": ["Our DFT code, r²SCAN single point with density of states (4 atoms, 832 k-points, 5,400-point k-mesh for the density of states): 34 s on 4 vCPUs (AMD EPYC)."]}}